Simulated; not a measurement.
{"material": "amorphous SiO₂/largely crystalline HfO₂ with an oxide layer of 50% Dy and 50% Mg", "family": "dipole layers between amorphous silica and largely crystalline hafnia", "design": {"dopant": "Mg", "codopant": "Dy", "share": 50}, "added_cations_1e14_per_cm2": {"Dy": 3.63, "Mg": 3.63}, "method": "Learned potentials made this structure. NEP89 quenched the two films, and PET-MAD relaxed them, and then, with every mass set to 25 u, melted the middle of the stack at 5000 K, held it at 3200 K for 4.5 ps, cooled it to 1400 K in 9 ps and then to 100 K, and relaxed it. r²SCAN in our DFT code at 500 eV (PAW, Γ point, dipole correction) then relaxed it for up to 12 steps, towards 0.12 eV/Å. Atoms tagged 0 stayed where the potentials put them, and those tagged 2 moved as one body. The undoped stacks' and crystalline oxides' values were calculated beforehand in our DFT code, with the same PAW files. A threshold shift is the vacuum step of a blank, which is the same stack with a layer of HfO₂, less this stack's. The learned potential is poor for open 4f shells, so it melted Y in place of Dy, and only the DFT relaxation tells the two apart. There Dy is trivalent, with its 4f electrons held in the core, so their levels are left out of the gap.", "check_against_measurements": "This method missed its check: for six elements, differences between mean shifts were 0.32 V off, where 0.25 was allowed and predicting no change gives 0.44. That supports a large change's direction, and not its size. The other quantities are unchecked. Measured with Dy alone, in other stacks: about −0.25 V from a 1 nm cap, of which an unknown share reached the interface (Van Elshocht et al., Journal of Vacuum Science and Technology B 27, 209, 2009).", "limits": "There is no silicon channel, gate metal or fixed charge, and the layer was put at the interface by hand. The potentials have no explicit long-range electrostatics. PET-MAD's energies favour large dipoles more than r²SCAN's do, so it probably exaggerates differences between layers. The slab's free faces can set its gap. The melt's height is fixed by an assumed volume for each oxide, which the added thickness mostly repeats.", "note": "This is one small glass. Its step scatters from glass to glass by 0.6 to 1.2 V, depending on the layer, so only the mean of many is a prediction. A state's shares are as our DFT code divides it among the atoms, and another division would give other shares.", "caution": "Some of these results are doubtful; see the notes after them.", "zero_of_the_shifts": "The blank only adds HfO₂ to HfO₂, which should shift nothing, yet its vacuum step lies 0.26 ± 0.05 V from that of the stack with no layer, for an unknown cause. So the zero of these shifts is unsure by about that much, and those from the blank were mostly more negative than the measured ones.", "threshold_shift_of_all_cells_V": {"mean": -0.388, "standard_error": 0.078, "cells": 128, "mean_from_the_stack_with_no_layer": -0.124}, "r2SCAN": {"vacuum_step_hafnia_less_silica_eV": -1.383, "slab_gap_eV": 4.127, "highest_filled_state_shares": {"O": 0.95, "Si": 0.0, "Hf": 0.04, "Dy": 0.01, "Mg": 0.0}, "lowest_empty_state_shares": {"O": 0.39, "Si": 0.0, "Hf": 0.59, "Dy": 0.01, "Mg": 0.0}, "threshold_shift_V": -0.117, "largest_force_left_eV_per_angstrom": 0.114, "dopants": {"Dy": {"effective_coordination_number": 5.92, "oxygen_bond_angstrom": 2.308, "share_of_its_oxygens_on_Si": 0.22, "share_of_its_oxygens_on_Hf": 0.78}, "Mg": {"effective_coordination_number": 3.8, "oxygen_bond_angstrom": 1.996, "share_of_its_oxygens_on_Si": 0.53, "share_of_its_oxygens_on_Hf": 0.6}}, "Si_O_Si_bridges": 43, "oxygens_on_one_Si": 11, "O_O_bonds": 0}, "structure_from_the_learned_potentials": {"cell_angstrom": [10.5, 10.5, 28.0], "elements": "O Si O O O O Si O O O Si O O O Si O O Si O Si O Si O O O Si O Si Si O Si Si O O O O Si O O O O O Si O O O O O Si Si Si Si O O O O O O O O Si O O Si Si Si O O Si O Si O O Hf O Hf Hf Hf Hf O Hf O Hf Hf O O Hf O Hf O Hf O Hf O O Hf O O O Hf O Hf O O O O O O O O O O Hf O O O O O O O O O O O Hf Hf Hf O Hf O O Hf O O O O Hf O Hf O Hf O O O O O Dy Dy Dy O Mg Mg O O O O O O O Dy Mg Mg", "tags": "010100001001101001000101011101000010001111011110110101011011111010010011112211221221121212112222111112212221122121222111122212211112121112222121111111111111111111", "positions_angstrom": [[2.121, 7.28, 5.026], [6.777, 9.266, 9.51], [10.264, 1.556, 7.761], [1.11, 0.908, 15.043], [2.691, 8.242, 7.516], [8.355, 8.876, 6.581], [4.831, 10.38, 5.91], [0.05, 10.174, 5.801], [1.351, 0.372, 12.48], [6.27, 8.581, 8.149], [0.687, 0.964, 6.538], [4.009, 10.357, 12.125], [1.647, 2.799, 9.574], [10.127, 7.461, 5.398], [1.48, 8.106, 10.982], [0.096, 8.623, 7.813], [5.405, 4.219, 6.176], [5.579, 4.742, 9.821], [1.073, 3.748, 7.366], [0.381, 2.865, 8.521], [3.674, 9.359, 5.332], [8.358, 3.449, 10.583], [3.021, 3.514, 5.503], [8.364, 8.821, 9.72], [0.8, 4.905, 5.042], [4.26, 5.317, 14.724], [8.749, 4.575, 11.6], [0.342, 0.323, 13.71], [0.868, 6.426, 5.61], [4.406, 6.885, 15.081], [1.425, 3.586, 5.791], [3.498, 0.993, 8.133], [4.831, 1.484, 5.436], [4.603, 10.494, 7.502], [9.713, 5.282, 17.516], [6.742, 6.724, 6.419], [9.913, 8.779, 6.351], [4.023, 2.496, 7.735], [3.489, 0.827, 9.758], [1.995, 4.699, 11.342], [5.858, 7.57, 13.144], [10.423, 8.111, 11.464], [6.857, 8.356, 6.663], [4.225, 3.872, 10.22], [1.491, 7.196, 9.652], [9.556, 3.276, 9.436], [3.166, 5.122, 13.557], [1.055, 6.288, 7.229], [1.983, 5.717, 12.599], [6.393, 7.237, 11.645], [1.317, 7.613, 8.119], [8.924, 8.651, 11.216], [0.813, 2.128, 5.388], [2.407, 7.295, 12.116], [2.126, 0.716, 7.28], [5.949, 8.466, 10.708], [2.893, 2.146, 11.728], [6.137, 9.443, 5.667], [6.892, 3.772, 9.818], [2.043, 9.545, 10.615], [2.647, 0.426, 11.392], [7.997, 2.057, 11.483], [3.895, 4.305, 15.945], [5.452, 5.758, 6.79], [8.236, 0.949, 12.646], [3.242, 7.932, 5.998], [4.287, 6.706, 6.183], [6.537, 0.3, 9.725], [4.372, 2.923, 6.192], [5.309, 5.519, 8.396], [2.705, 3.393, 10.671], [5.842, 5.859, 11.009], [7.367, 7.475, 18.602], [6.174, 3.602, 15.955], [2.596, 3.461, 20.953], [4.347, 4.876, 21.438], [6.028, 1.832, 19.048], [9.495, 0.83, 18.833], [4.346, 10.123, 21.452], [6.101, 5.988, 21.158], [6.092, 5.772, 18.59], [9.595, 3.458, 20.957], [0.846, 4.873, 21.438], [2.308, 6.829, 19.208], [4.534, 10.113, 19.288], [2.596, 0.736, 21.156], [9.355, 6.861, 18.603], [4.345, 8.749, 22.924], [3.376, 8.039, 16.406], [7.842, 3.5, 22.911], [6.773, 6.942, 15.067], [6.627, 8.737, 16.125], [9.597, 2.207, 22.54], [2.596, 8.71, 20.968], [4.343, 3.504, 22.909], [0.848, 10.121, 21.452], [8.706, 10.036, 11.982], [9.828, 7.82, 16.862], [2.312, 9.534, 17.314], [2.763, 0.551, 18.678], [0.601, 7.642, 19.193], [7.848, 4.873, 21.442], [0.846, 6.308, 22.969], [4.275, 9.584, 15.028], [4.347, 1.064, 22.969], [6.094, 3.463, 20.954], [6.094, 8.711, 20.969], [5.886, 3.584, 17.969], [0.883, 0.15, 19.373], [0.847, 1.063, 22.97], [0.849, 3.502, 22.909], [2.451, 6.367, 17.297], [2.597, 7.454, 22.548], [9.619, 0.201, 16.949], [7.852, 6.307, 22.972], [9.596, 0.73, 21.161], [6.099, 0.736, 21.158], [1.267, 5.056, 19.346], [2.564, 1.876, 17.198], [6.072, 0.546, 17.362], [5.054, 1.998, 15.256], [9.598, 5.986, 21.154], [9.595, 8.707, 20.967], [4.346, 6.309, 22.968], [5.918, 0.162, 15.324], [7.845, 10.121, 21.454], [6.097, 2.211, 22.539], [7.872, 5.144, 19.369], [6.213, 9.118, 18.335], [7.735, 10.144, 19.316], [1.684, 7.857, 15.356], [2.597, 2.212, 22.538], [6.497, 5.695, 16.64], [2.595, 5.988, 21.153], [4.02, 2.138, 19.226], [1.05, 3.809, 15.545], [0.42, 9.31, 16.182], [7.847, 1.062, 22.974], [9.598, 7.454, 22.548], [0.847, 8.749, 22.924], [6.098, 7.456, 22.549], [4.222, 5.29, 19.331], [7.842, 8.748, 22.925], [7.991, 2.219, 19.121], [8.051, 7.365, 11.826], [10.38, 2.466, 18.114], [0.313, 5.976, 15.69], [2.76, 2.44, 15.146], [9.982, 2.348, 15.974], [7.918, 2.896, 15.75], [9.218, 5.933, 12.772], [4.155, 8.707, 13.22], [9.567, 1.378, 13.546], [4.716, 7.66, 18.066], [5.798, 4.934, 14.327], [10.287, 9.423, 14.27], [6.978, 0.588, 13.615], [8.559, 6.392, 14.585], [0.589, 5.807, 13.361], [2.837, 3.827, 18.303], [9.227, 3.805, 18.853], [5.196, 0.87, 10.858]]}, "structure_after_r2SCAN": {"cell_angstrom": [10.5, 10.5, 28.0], "elements": "O Si O O O O Si O O O Si O O O Si O O Si O Si O Si O O O Si O Si Si O Si Si O O O O Si O O O O O Si O O O O O Si Si Si Si O O O O O O O O Si O O Si Si Si O O Si O Si O O Hf O Hf Hf Hf Hf O Hf O Hf Hf O O Hf O Hf O Hf O Hf O O Hf O O O Hf O Hf O O O O O O O O O O Hf O O O O O O O O O O O Hf Hf Hf O Hf O O Hf O O O O Hf O Hf O Hf O O O O O Dy Dy Dy O Mg Mg O O O O O O O Dy Mg Mg", "tags": "010100001001101001000101011101000010001111011110110101011011111010010011112211221221121212112222111112212221122121222111122212211112121112222121111111111111111111", "positions_angstrom": [[2.121, 7.28, 5.026], [6.72, 9.393, 9.461], [10.264, 1.556, 7.761], [1.197, 1.514, 14.46], [2.691, 8.242, 7.516], [8.355, 8.876, 6.581], [4.831, 10.38, 5.91], [0.05, 10.174, 5.801], [1.087, 0.677, 11.937], [6.27, 8.581, 8.149], [0.687, 0.964, 6.538], [3.858, 10.384, 12.14], [1.646, 2.776, 9.581], [10.127, 7.461, 5.398], [1.472, 8.112, 10.931], [0.096, 8.623, 7.813], [5.405, 4.219, 6.176], [5.574, 4.798, 9.819], [1.073, 3.748, 7.366], [0.381, 2.865, 8.521], [3.674, 9.359, 5.332], [8.369, 3.531, 10.474], [3.021, 3.514, 5.503], [8.335, 9.024, 9.638], [0.8, 4.905, 5.042], [4.323, 5.576, 14.52], [8.758, 4.581, 11.571], [0.331, 0.709, 13.352], [0.868, 6.426, 5.61], [4.268, 7.17, 14.722], [1.425, 3.586, 5.791], [3.498, 0.993, 8.133], [4.831, 1.484, 5.436], [4.603, 10.494, 7.502], [9.691, 5.612, 17.263], [6.742, 6.724, 6.419], [9.913, 8.779, 6.351], [4.023, 2.496, 7.735], [3.45, 0.85, 9.751], [1.965, 4.708, 11.259], [5.948, 7.793, 13.024], [10.404, 8.19, 11.382], [6.857, 8.356, 6.663], [4.23, 3.932, 10.192], [1.46, 7.154, 9.638], [9.568, 3.398, 9.341], [3.2, 5.117, 13.431], [1.055, 6.288, 7.229], [1.989, 5.727, 12.5], [6.396, 7.329, 11.535], [1.317, 7.613, 8.119], [8.908, 8.74, 11.109], [0.813, 2.128, 5.388], [2.394, 7.297, 12.058], [2.126, 0.716, 7.28], [5.909, 8.55, 10.628], [3.035, 2.216, 11.72], [6.137, 9.443, 5.667], [6.914, 3.897, 9.752], [2.101, 9.5, 10.548], [2.603, 0.474, 11.246], [8.012, 2.074, 11.189], [4.042, 4.621, 15.797], [5.452, 5.758, 6.79], [8.168, 1.053, 12.417], [3.242, 7.932, 5.998], [4.287, 6.706, 6.183], [6.377, 0.4, 9.71], [4.372, 2.923, 6.192], [5.309, 5.519, 8.396], [2.734, 3.412, 10.637], [5.799, 5.935, 10.996], [7.342, 7.772, 18.326], [6.312, 3.916, 15.692], [2.578, 3.767, 20.623], [4.328, 5.181, 21.109], [5.985, 2.192, 18.752], [9.506, 1.159, 18.526], [4.328, 10.428, 21.122], [6.082, 6.293, 20.829], [6.053, 6.062, 18.302], [9.577, 3.763, 20.627], [0.828, 5.179, 21.109], [2.308, 7.121, 18.918], [4.523, 10.457, 18.962], [2.578, 1.041, 20.826], [9.331, 7.158, 18.38], [4.327, 9.054, 22.594], [3.368, 8.327, 16.17], [7.824, 3.806, 22.582], [6.892, 7.262, 14.85], [6.702, 9.071, 15.859], [9.579, 2.512, 22.211], [2.577, 9.015, 20.639], [4.324, 3.809, 22.58], [0.829, 10.427, 21.122], [8.633, 10.059, 11.967], [9.809, 8.154, 16.633], [2.285, 9.792, 17.061], [2.751, 0.896, 18.35], [0.605, 7.941, 18.902], [7.83, 5.179, 21.112], [0.828, 6.613, 22.64], [4.272, 9.835, 14.897], [4.328, 1.37, 22.639], [6.075, 3.769, 20.625], [6.076, 9.016, 20.639], [5.999, 3.916, 17.685], [0.873, 0.449, 19.053], [0.829, 1.369, 22.641], [0.831, 3.808, 22.58], [2.413, 6.629, 16.996], [2.578, 7.76, 22.218], [9.747, 0.601, 16.612], [7.834, 6.613, 22.643], [9.578, 1.036, 20.831], [6.08, 1.041, 20.829], [1.231, 5.374, 19.038], [2.54, 2.079, 16.779], [6.095, 0.863, 17.08], [5.161, 2.326, 14.979], [9.579, 6.291, 20.825], [9.576, 9.012, 20.638], [4.328, 6.614, 22.638], [5.89, 0.429, 15.082], [7.827, 10.426, 21.124], [6.078, 2.517, 22.21], [7.854, 5.452, 19.069], [6.228, 9.436, 18.061], [7.781, 10.417, 18.989], [1.683, 8.146, 15.09], [2.579, 2.518, 22.208], [6.52, 6.017, 16.366], [2.577, 6.293, 20.824], [3.98, 2.515, 18.786], [1.302, 4.2, 15.628], [0.435, 9.576, 15.946], [7.828, 1.368, 22.644], [9.58, 7.759, 22.218], [0.828, 9.054, 22.594], [6.08, 7.762, 22.22], [4.175, 5.572, 18.989], [7.823, 9.053, 22.596], [7.986, 2.5, 18.792], [8.055, 7.394, 11.616], [10.453, 2.811, 17.887], [0.4, 6.287, 15.537], [2.918, 2.815, 14.776], [10.17, 2.693, 15.733], [8.105, 3.32, 15.528], [9.25, 6.021, 12.623], [4.109, 8.733, 13.169], [9.423, 1.587, 13.331], [4.708, 7.96, 17.765], [5.858, 5.248, 14.082], [10.462, 9.804, 14.034], [6.778, 0.805, 13.235], [8.649, 6.69, 14.381], [0.602, 5.812, 13.272], [2.64, 4.181, 17.762], [9.176, 4.101, 18.519], [5.199, 0.91, 11.075]]}, "notes_on_the_results": {"known_limit": "Where our DFT code holds a lanthanide's 4f shell in the core, it uses pslibrary's PAW files with an added f projector. That projector was set by agreement with VASP, so a repeat in VASP isn't wholly independent. "}, "run_times": ["melt and quench of 2 cells with the learned potential PET-MAD, 64 runs (162 atoms): 2,444 to 7,464 s each on 4 vCPUs (AMD EPYC, Intel Xeon).", "r²SCAN relaxation in our DFT code, 128 runs (162 atoms): 111 to 1,557 s each on 16 vCPUs (AMD EPYC, Intel Xeon).", "HSE06 single point in our DFT code, 4 runs (162 atoms): 434 to 1,188 s each on 16 vCPUs (AMD EPYC, Intel Xeon)."]}